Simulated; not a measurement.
{"formula": "PdAg2Zn3", "space_group": "Cmmm", "property": "electric field gradients and quadrupole couplings", "method": {"name": "r²SCAN", "program": "dft", "known_error": "In our tests on 74 crystals, 83 quadrupole couplings of various elements lay typically 10% from the measured ones, and within 25% four times in five, though small ones can be far off."}, "notes": ["The gradients are for atoms at rest. Vzz is the tensor's principal value of largest size. A coupling is the size of eQVzz/h, for the isotope's tabulated quadrupole moment Q (Stone, IAEA, INDC(NDS)-0833, 2021). A site's number counts its element's sites in the structure's order."], "caution": "Some of these results are doubtful; see the notes after them.", "structure": {"cell": {"a": 4.371, "b": 13.15, "c": 6.256}, "sites": [["Pd", "4i", 0, 0.3386, 0], ["Ag", "2a", 0, 0, 0], ["Ag", "2d", 0, 0, 0.5], ["Ag", "4j", 0, 0.3352, 0.5], ["Zn", "4l", 0, 0.5, 0.245], ["Zn", "8n", 0, 0.1727, 0.2354]], "relaxed_in": "r²SCAN", "starting_structure": "a calculated one from the Alexandria database"}, "values": {"sites": {"Pd": {"Vzz_1e21_V_per_m2": null}, "Ag1": {"Vzz_1e21_V_per_m2": 3.48, "asymmetry": 0.21}, "Ag2": {"Vzz_1e21_V_per_m2": -1.28, "asymmetry": 0.92}, "Ag3": {"Vzz_1e21_V_per_m2": -1.8, "asymmetry": 0.41}, "Zn1": {"Vzz_1e21_V_per_m2": 1.66, "asymmetry": 0.68, "Vzz_axis": "along a", "isotope": "67Zn", "quadrupole_coupling_size_MHz": 4.89, "highest_NQR_line_MHz": 1.36}, "Zn2": {"Vzz_1e21_V_per_m2": -0.91, "asymmetry": 0.75, "Vzz_axis": "along a", "isotope": "67Zn", "quadrupole_coupling_size_MHz": 2.68, "highest_NQR_line_MHz": 0.739}}}, "ground_state": {"method": "r²SCAN", "program": "dft", "energy_above_hull_meV_per_atom": 36, "magnetic_order": "none"}, "notes_on_the_results": {"notes": ["In 10²¹ V/m², Vzz comes out as +0.34 (asymmetry 0.79) at Pd. That isn't given as a value, since it changes much with the k-points.", "At Zn1, a coarser mesh of k-points changes the gradient by 7%.", "At Ag1, Ag2 and Ag3, a coarser mesh of k-points may change the gradient by up to a quarter, or by 0.04 × 10²¹ V/m² where it is small.", "Where the asymmetry is near 1, Vzz's sign and axis say little."]}, "run_times": {"this_property": ["r²SCAN single point with electric field gradients (12 atoms, 1,050 k-points): 20 s on 16 vCPUs (Intel Xeon).", "r²SCAN single point with electric field gradients (12 atoms, 480 k-points): 50 s on 4 vCPUs (Intel Xeon).", "Together these used 8.7 vCPU-minutes."]}}